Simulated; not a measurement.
{"kind": "a ferroelectric domain wall's energy and its barrier to moving", "material": "AgI", "phase": "wurtzite (P6₃mc), whose non-polar parent has flat hexagonal layers. That phase is assumed, and needn't be the stable one, nor switch in practice", "condition": "a bulk crystal strained across its polar axis, by +3% in both directions, with c relaxed, as in a film", "wall": "180° wall on (11-20), the armchair inversion boundary", "method": "Plane-wave PAW DFT at 0 K, with no applied field and no zero-point energy, in our DFT code, whose builds are named with the runs below. The main method is r²SCAN+rVV10, on whose forces the structures were relaxed. The periodic cell has 60 sites and two walls, and is 36 Å long. Its first two vectors are the single domain's, and its third was free, under that domain's own stress, so that the energies are enthalpies. The two domains were joined at a plane and relaxed, from 3 starts. The learned potential PET-MAD then relaxed 15 shaken or shifted copies of one wall, and found no other low form that passed our tests. The step is a climbing elastic band of 9 images, on which one wall moves by 2.37 Å to its next like place, everywhere at once. PET-MAD relaxed 4 starting paths, and DFT 2 of them, with steps that the potential proposed. All that was done again in r²SCAN and PBEsol, each from its own relaxed crystal. The values in LDA and HSE06 are single points on the main method's structures, stretched to each one's own lattice, which tend to agree better than separate relaxations would. Our DFT code's energies are on a 3×3×1 k-mesh through Γ, where the relaxations had it shifted, at a cutoff of 420 eV (330 in HSE06). Its search for lower electronic states was on for each of those points, which were closed shells, without spin. A real wall moves far more easily, by small nuclei and with the help of heat.", "numerical_checks": "In a few early wurtzites and PbTiO₃, VASP's wall energies and barriers on the same structures lay within 3% of these. In 19 walls a search three times as wide changed no energy by over 0.1%, and lowered no barrier by over 3.4 mJ/m² (7%). In short cells of 17 wurtzites and PbTiO₃ the RPA's wall energies lay 3 to 14% over r²SCAN's, and its barriers within 9%. In AgI, CuI and CuBr its energies were 25 to 290% higher, and its barriers up to 41%. In nine fluorites its energies lay within 3%, but for the Pbca wall's, which were about 10 mJ/m² (35 to 71%) lower, and its barriers were up to 54% higher. In longer cells GaN's values moved by under 1%, and the energy and barrier of PbTiO₃'s 90° wall by 1.5 and 11%.", "series": ["The 180° wall on (11-20), the armchair inversion boundary, in bulk AgI that is strained across its polar axis, changing the biaxial strain"], "lab_check": "No measured barrier or binding energy was found, nor any directly measured wall energy, so those are unchecked. The main method met five of six marks on walls' structure and gap, which were set beforehand. At GaN's (10-10) wall one domain's Ga layers lie 7.5 pm along c from the other's N layers, against a measured 8 ± 1 (7% less), and the wall expands by 4.7 pm, against 0 ± 4, which is the miss (1.7% of the planes' spacing; Labat et al., doi:10.1021/acsnano.5b03857). That plane is lower than (11-20), as is seen. The gap there is unchanged within 0.4%, where luminescence suggests a fall of 0.55% (arXiv:1607.04036). That met its mark only barely, so small changes of a gap shouldn't be trusted. In GaN with 31% Sc, the steps between facing columns are 2% larger for the metals, and 15% smaller for N, than those imaged in a film that its authors modelled at that share (arXiv:2312.08645).", "doubts": ["Some of these results are doubtful; see the notes after them."], "wall_energy_mJ_per_m2": {"r²SCAN+rVV10": 19.4, "r²SCAN": 29.8, "PBEsol": 33.4, "LDA": 31.0, "HSE06": 64.2}, "barrier_to_one_step_mJ_per_m2": {"r²SCAN+rVV10": 27.0, "r²SCAN": 18.8, "PBEsol": 31.0, "LDA": 43.3, "HSE06": 10.2}, "frame": "The wall lies in the xy plane, with the domain A above it and B below, and a step moves it upwards, so that B grows. From the non-polar parent, A's cations are shifted against its anions towards +x, and B's towards −x, and at a 90° wall both towards +z as well. A row is a line of atoms along x.", "in_r²SCAN+rVV10": {"single_domain": {"lattice_Å": {"a": 4.741, "c": 7.237}, "tensile_stress_GPa": {"a": 0.9, "c": 0.0}, "change_of_polarisation_as_the_wall_passes_by_Berry_phases_µC_per_cm2": 37.3}, "expansion_across_the_wall_pm": -10, "offset_of_A's_cation_lattice_from_B's_along_x_and_y_pm": [185, 0], "rows_across_the_wall": {"columns": "element, height above the wall (Å), shift along x (Å) from the middle of its three anions in the basal plane and the two along c", "rows": ["Ag -8.3 -0.756", "Ag -8.3 -0.756", "Ag -5.9 -0.758", "Ag -5.9 -0.758", "Ag -3.6 -0.737", "Ag -3.6 -0.737", "Ag -1.2 -0.849", "Ag -1.2 -0.849", "Ag 1.2 0.850", "Ag 1.2 0.850", "Ag 3.6 0.736", "Ag 3.6 0.736", "Ag 5.9 0.759", "Ag 5.9 0.759", "Ag 8.3 0.755", "Ag 8.3 0.755"]}, "bonds_and_charges": {"about": "An ion's neighbours are the counter-ions within 1.27 times the mean of its three shortest bonds.", "in_a_domain": {"Ag": {"ions_by_number_of_neighbours": {"4": 2}, "shortest_mean_longest_bond_Å": [2.838, 2.845, 2.864], "least_and_most_Bader_charge": [0.35, 0.35]}, "I": {"least_and_most_Bader_charge": [-0.35, -0.35]}}, "within_2.9_Å_of_the_wall": {"Ag": {"ions_by_number_of_neighbours": {"4": 4}, "shortest_mean_longest_bond_Å": [2.858, 2.864, 2.869], "least_and_most_Bader_charge": [0.34, 0.34]}, "I": {"least_and_most_Bader_charge": [-0.34, -0.34]}}, "the_same_at_the_top_of_the_step": {"Ag": {"ions_by_number_of_neighbours": {"3": 1, "4": 3}, "shortest_mean_longest_bond_Å": [2.781, 2.847, 2.894], "least_and_most_Bader_charge": [0.34, 0.36]}, "I": {"least_and_most_Bader_charge": [-0.39, -0.33]}}}, "step": {"wall's_area_in_the_cell_Å2": 59.4, "images'_energies_meV": [0, 16, 64, 100, 47, -9, 47, 100, 64, 16, 0], "share_of_the_step's_dipole_by_formal_charges": [0.0, 0.02, 0.1, 0.28, 0.46, 0.5, 0.54, 0.73, 0.9, 0.98, 1.0], "furthest_move": "Ag, by 1.87 Å", "order": "The cell's 2 moving rows go one after another."}}, "in_r²SCAN": {"lattice_Å": {"a": 4.79, "c": 7.323}, "tensile_stress_GPa": {"a": 1.0, "c": 0.0}, "change_of_polarisation_as_the_wall_passes_by_Berry_phases_µC_per_cm2": 37.0}, "in_PBEsol": {"lattice_Å": {"a": 4.698, "c": 7.194}, "tensile_stress_GPa": {"a": 1.3, "c": 0.0}, "change_of_polarisation_as_the_wall_passes_by_Berry_phases_µC_per_cm2": 39.2}, "band_edges": {"about": "On the k-mesh, with the potentials lined up in the middles of the domains.", "r²SCAN+rVV10": {"gap_of_a_single_domain_eV": 1.824, "gap_of_the_cell_with_walls_eV": 1.791, "shifts_of_its_valence_and_conduction_edges_eV": [-0.02, -0.05]}, "HSE06": {"gap_of_a_single_domain_eV": 2.56, "gap_of_the_cell_with_walls_eV": 2.501, "shifts_of_its_valence_and_conduction_edges_eV": [-0.01, -0.07]}}, "structure_in_r²SCAN+rVV10": {"about": "The atoms within 5.5 Å of the plane where the domains were joined, in Å.", "cell": [[7.237, 0.0, 0.0], [0.0, 8.212, 0.0], [0.0, 4.106, 35.355]], "atoms": ["Ag -0.865 6.723 -3.522", "Ag 2.754 1.215 -3.522", "I -0.116 1.237 -3.497", "I 3.502 6.702 -3.496", "Ag -0.922 2.519 -1.069", "Ag 2.697 5.420 -1.068", "I -0.165 5.285 -1.170", "I 3.454 2.654 -1.170", "Ag 1.006 6.628 1.064", "Ag 4.625 1.313 1.065", "I 0.249 1.180 1.168", "I 3.868 6.760 1.168", "Ag 0.948 2.617 3.523", "Ag 4.566 5.324 3.522", "I 0.200 5.344 3.491", "I 3.818 2.597 3.491"]}, "notes_on_the_results": {"doubts": ["The functionals' separate relaxations may have ended in unlike forms of the wall, so part of their spread may come from the search."]}, "run_times": ["r²SCAN+rVV10 relaxation of the unit cell in our DFT code, with starts or steps proposed by the learned potential PET-MAD, and its Berry phases, 2 runs (4 atoms): 38 to 77 s each on 8 vCPUs (AMD EPYC, Intel Xeon).", "r²SCAN+rVV10 relaxations and elastic bands of a clean wall in our DFT code, with starts or steps proposed by the learned potential PET-MAD (60 atoms): 3,788 s on 16 vCPUs (AMD EPYC 9755).", "r²SCAN+rVV10 single points in our DFT code, with a search for lower electronic states (60 atoms): 288 s on 16 vCPUs (AMD EPYC).", "LDA relaxation of the unit cell in our DFT code, with starts or steps proposed by the learned potential PET-MAD, and its Berry phases, 2 runs (4 atoms): 58 to 200 s each on 8 vCPUs (Intel Xeon).", "LDA single points in our DFT code, with a search for lower electronic states (60 atoms): 262 s on 16 vCPUs (Intel Xeon).", "HSE06 relaxation of the unit cell in our DFT code, with starts or steps proposed by the learned potential PET-MAD, 2 runs (4 atoms): 80 to 90 s each on 8 vCPUs (Intel Xeon).", "HSE06 single points in our DFT code, with a search for lower electronic states (60 atoms): 1,853 s on 16 vCPUs (AMD EPYC).", "r²SCAN relaxation of the unit cell in our DFT code, with starts or steps proposed by the learned potential PET-MAD, and its Berry phases, 2 runs (4 atoms): 41 to 77 s each on 8 vCPUs (AMD EPYC, Intel Xeon).", "r²SCAN relaxations and elastic bands of a clean wall in our DFT code, with starts or steps proposed by the learned potential PET-MAD (60 atoms): 2,695 s on 16 vCPUs (Intel Xeon).", "r²SCAN single points in our DFT code, with a search for lower electronic states (60 atoms): 466 s on 16 vCPUs (AMD EPYC 9755).", "PBEsol relaxation of the unit cell in our DFT code, with starts or steps proposed by the learned potential PET-MAD, and its Berry phases, 2 runs (4 atoms): 32 to 54 s each on 8 vCPUs (AMD EPYC).", "PBEsol relaxations and elastic bands of a clean wall in our DFT code, with starts or steps proposed by the learned potential PET-MAD (60 atoms): 1,699 s on 16 vCPUs (AMD EPYC).", "PBEsol single points in our DFT code, with a search for lower electronic states (60 atoms): 191 s on 16 vCPUs (AMD EPYC 9755)."]}